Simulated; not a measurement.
{"formula": "NbO2", "space_group": "C2", "property": "electric field gradients and quadrupole couplings", "method": {"name": "r²SCAN", "program": "dft", "known_error": "In our tests on 74 crystals, 83 quadrupole couplings of various elements lay typically 10% from the measured ones, and within 25% four times in five, though small ones can be far off."}, "notes": ["The gradients are for atoms at rest. Vzz is the tensor's principal value of largest size. A coupling is the size of eQVzz/h, for the isotope's tabulated quadrupole moment Q (Stone, IAEA, INDC(NDS)-0833, 2021). A site's number counts its element's sites in the structure's order."], "caution": "Some of these results are doubtful; see the notes after them.", "structure": {"cell": {"a": 9.511, "b": 3.938, "c": 6.744, "beta": 113.32}, "sites": [["Nb", "2a", 0, 0, 0], ["Nb", "4c", 0.1504, 0.2197, 0.5825], ["O", "4c", 0.0099, 0.2151, 0.7488], ["O", "4c", 0.168, 0.732, 0.1121], ["O", "4c", 0.173, 0.7206, 0.555]], "relaxed_in": "r²SCAN", "starting_structure": "a calculated one from the Alexandria database"}, "values": {"sites": {"Nb1": {"Vzz_1e21_V_per_m2": -10.6, "asymmetry": 0.56, "Vzz_axis": "along c", "isotope": "93Nb", "quadrupole_coupling_size_MHz": 82.2, "highest_NQR_line_MHz": 13.3}, "Nb2": {"Vzz_1e21_V_per_m2": 5.49, "asymmetry": 0.63, "Vzz_axis": "at 82° to its shortest bond (to O)", "isotope": "93Nb", "quadrupole_coupling_size_MHz": 42.4, "highest_NQR_line_MHz": 6.84}, "O1": {"Vzz_1e21_V_per_m2": 2.84, "asymmetry": 0.64, "isotope": "17O", "quadrupole_coupling_size_MHz": 1.76, "highest_NQR_line_MHz": 0.494}, "O2": {"Vzz_1e21_V_per_m2": 2.25, "asymmetry": 0.17, "isotope": "17O", "quadrupole_coupling_size_MHz": 1.39, "highest_NQR_line_MHz": 0.415}, "O3": {"Vzz_1e21_V_per_m2": -2.65, "asymmetry": 0.22, "isotope": "17O", "quadrupole_coupling_size_MHz": 1.64, "highest_NQR_line_MHz": 0.488}}}, "ground_state": {"method": "r²SCAN", "program": "dft", "energy_above_hull_meV_per_atom": 102, "magnetic_order": "none"}, "notes_on_the_results": {"notes": ["By Löwdin's projections, Nb1's d orbitals hold 3.11 electrons, and dxy + dx²−y² − (dxz + dyz)/2 − dz² is +0.03, with z along the axis of Vzz; Nb2's d orbitals hold 3.40 electrons, and dxy + dx²−y² − (dxz + dyz)/2 − dz² is +0.11, with z along the axis of Vzz. These counts move charge from anions to cations, so they compare only between sites with like neighbours, and to about 0.03 electron. A positive imbalance makes Vzz more positive, but uneven p orbitals, which aren't counted, often outweigh it.", "At O1, O2 and O3, a coarser mesh of k-points may change the gradient by up to a quarter, or by 0.04 × 10²¹ V/m² where it is small.", "The remaining notes are on the crystal's structure and ground state.", "The crystal lies 102 meV per atom above another structure of this formula, one from the Materials Project in space group I4_1/a."]}, "run_times": {"this_property": ["r²SCAN single point with electric field gradients, 2 runs (9 atoms): 21 s (1,728 k-points) and 49 s (3,600 k-points) on 16 vCPUs (AMD EPYC).", "r²SCAN single point (9 atoms, 864 k-points): 16 s on 16 vCPUs (AMD EPYC).", "Together these used 23 vCPU-minutes."]}}